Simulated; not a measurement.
{"formula": "ScPtGe", "space_group": "Pnma", "property": "surface energy and work function", "of": {"face": "(1 0 0)", "terminations": ["2 Sc, with PtGe at 1.33 Å beneath it as cut", "PtGe, with PtGe at 0.66 Å beneath it as cut"]}, "method": {"name": "r²SCAN on a slab", "program": "dft", "known_error": "In our r²SCAN tests, work functions were 0.2 eV too low on average and up to 0.7 (37 faces of 16 crystals), and five elements' mean surface energies within 21% of measurement; compounds' are untested."}, "notes": ["The surface stress is rough: in our test on one face of a metal, it went from 0.8 to 1.9 N/m with the mesh and the thickness.", "The cut breaks 19.1 Sc–Ge (2.90 to 3.16 Å), 19.1 Sc–Pt (2.89 to 3.14 Å), 6.4 Pt–Ge (2.66 Å) and 6.4 Sc–Sc (3.39 Å) bonds per nm², for the two new faces together.", "The slab's two sides differ, so its energy and stress are their means, and any pair of numbers is in the order of the terminations.", "The slab is bare and stoichiometric. A learned potential (PET-OMat) chose its cut and starting positions, from which r²SCAN relaxed it, with its middle held. A reconstruction may have been missed, and no other thickness was tried.", "The values leave out spin–orbit coupling."], "caution": "The crystal's structure or ground state is in some doubt; see the notes after the results.", "structure": {"cell": {"a": 6.64, "b": 4.219, "c": 7.435}, "sites": [["Sc", "4c", 0.0016, 0.25, 0.2038], ["Pt", "4c", 0.2943, 0.25, 0.9167], ["Ge", "4c", 0.1943, 0.25, 0.5927]], "relaxed_in": "r²SCAN", "starting_structure": "a calculated one from the Materials Project", "slab": {"atoms": 24, "thickness_A": 13.3, "surface_cell": {"a": 4.22, "b": 7.43, "gamma": 90.0}}}, "values": {"mean_surface_energy_J_per_m2": 1.63, "work_function_eV": [2.91, 4.82], "mean_tensile_surface_stress_averaged_over_directions_N_per_m": 0.6, "outer_atoms_move_out_from_slab_middle_A": [{"Sc": {"least": -0.3, "greatest": -0.19}}, {"Pt": -0.23, "Ge": 0.05}]}, "ground_state": {"method": "r²SCAN", "program": "dft", "energy_above_hull_meV_per_atom": 0, "magnetic_order": "none"}, "notes_on_the_results": {"notes": ["Another cut of this face gives 1.51 J/m².", "Another cut of this face gives 1.52 J/m².", "The remaining notes are on the crystal's structure and ground state.", "Learned potentials relaxed some other structures of this formula and put them higher, and DFT didn't calculate them, so one may still be lower."]}, "run_times": {"this_property": ["The learned potential PET-OMat, first guess at the structure, which DFT may not use (12 atoms): 9 s on 4 vCPUs (AMD EPYC).", "The learned potential PET-OMat, screening and relaxations of candidate slabs, 3 runs (at most 112 atoms): from 47 s (1 face) to 3.4 min (14 faces) on 16 vCPUs, summing to 5.1 min.", "r²SCAN relaxation in a fixed cell, 5 runs (cell with vacuum): from 29 s (24 atoms, 45 k-points, 6 steps) to 87 s (24 atoms, 45 k-points, 9 steps) on 16 vCPUs (AMD EPYC), summing to 5.1 min.", "r²SCAN single point, 9 runs: from 16 s (12 atoms, 1,053 k-points) to 67 s (48 atoms, 56 k-points, cell with vacuum) on 16 vCPUs (AMD EPYC), summing to 5.6 min.", "Together these used 4.2 vCPU-hours.", "These runs were for 5 cuts of its faces together."]}}